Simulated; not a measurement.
{"formula": "Rb4LiCd3F12", "space_group": "Im-3m", "property": "optical response and colour of a metal", "method": {"name": "r²SCAN", "program": "dft", "known_error": "In our tests on 21 metals, its reflectance near 633 nm missed the measured one by 4 percentage points in the median, but by 19 to 28 in copper, TiN and AuAl₂, and in an earlier test by 38 in VN."}, "notes": ["The spectrum is that of independent particles, without local fields or spin–orbit coupling. The free electrons' damping isn't calculated, but taken as 0.1 eV. The transitions between bands are smeared by 0.1 eV, and their lifetimes, which would smooth peaks and dips, are left out.", "A reflectance is a flat surface's at normal incidence, and the colour is that of its mirror reflection in daylight. They and ε are means over polarisations. The film is free-standing and has that mean ε, and the sunlight is AM1.5G. The sphere is far smaller than the wavelength, and a value for a range is a mean over photon energy.", "These are the figures of the magnetic order that is given, and can change much with that order. The plasma energy and colour can be far off if the moments are false.", "The lowest plasmon is taken as the first energy at which ε₁ rises through zero with an ε₂ under 2, or under 5 if that zero is sharp. The strongest peak of energy loss can lie far higher.", "The remaining notes are on the crystal's structure and ground state.", "Without a U, r²SCAN can turn an insulating oxide or halide with moments into a metal.", "r²SCAN can give a metal moments that are too large, or that the real one lacks, and can choose the wrong order."], "caution": "The crystal's structure or ground state is in some doubt; see the notes after the results.", "structure": {"cell": {"a": 8.657}, "sites": [["Rb", "8c", 0.25, 0.25, 0.25], ["Li", "2a", 0, 0, 0], ["Cd", "6b", 0, 0.5, 0.5], ["F", "12d", 0.25, 0, 0.5], ["F", "12e", 0.2496, 0, 0]], "relaxed_in": "r²SCAN", "starting_structure": "a calculated one from the Alexandria database"}, "values": {"unscreened_plasma_energy_of_free_electrons_eV": 1.18, "lowest_plasmon_eV": 0.81, "interband_onset_eV": null, "width_of_clear_window_above_plasmon_eV": 0.0, "reflectance_percent": {"450 nm": 1, "550 nm": 2, "633 nm": 2, "650 nm": 2}, "permittivity_at_633_nm": {"ε1": 1.6, "ε2": 0.48}, "interband_ε2": {"0.5 eV": 1.0, "0.75 eV": 0.7, "1 eV": 1.7, "1.25 eV": 0.76, "1.5 eV": 0.46, "2 eV": 0.51, "3 eV": 0.01, "5 eV": 0.0}, "colour_CIELAB": {"L*": 15, "a*": 0, "b*": 2, "C*": 2}, "sunlight_absorbed_by_an_opaque_piece_percent": 90, "daylight_through_a_10_nm_film_percent": 96, "absorption_of_a_small_sphere_in_water_um2_per_um3": {"400 to 700 nm": 2.4, "700 to 1350 nm": 6.8}, "mean_interband_ε2_from_800_to_2500_nm": 0.93}, "ground_state": {"method": "r²SCAN", "program": "dft", "energy_above_hull_meV_per_atom": 14, "magnetic_order": "ferromagnetic"}, "notes_on_the_results": {"notes": ["With the transitions between bands, the lowest plasmon lies at 0.81 eV, where the mean ε₁ rises through zero and ε₂, with the free electrons' part, is 1.4.", "Up to 8 eV, the mean ε₂ of the transitions between bands has local peaks of 1.7 at 1.0 eV and 0.51 at 2.0 eV. It is already over 1 at 0.3 eV, the lowest energy that is looked at, so no onset is given. But it falls under 1 higher up. Counting only energies below 5 eV, it stays there longest from 1.21 eV, and that stretch ends at 7.54 eV. It is over 1 at the plasmon, so no clear window, in which it would stay under 1, opens there.", "Between 0.5 and 5 eV, a small sphere of it in water absorbs with its most prominent peak at 0.61 eV, where its cross-section for each volume is 64 μm² per μm³ and ε is −3.5 + 1.0i. The sphere's plasmon needs ε₁ near −3.5 and a small ε₂.", "The remaining notes are on the crystal's structure and ground state.", "The ground state's Fermi level lies about 0.2 eV below a gap of about 4.8 eV, with 1 hole between them for every 20 atoms. A functional without exact exchange, or a high symmetry, can spread out a carrier that the real crystal traps."]}, "run_times": {"this_property": ["r²SCAN single point with independent-particle optics (20 atoms, 7×7×7 k-mesh, 189 bands, k·p interpolation between the k-points, spin-polarised): 68 s on 16 vCPUs (Intel Xeon)."]}}